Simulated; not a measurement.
{"formula": "K5Eu2Si4O13F", "space_group": "P2_1/m", "property": "effective masses", "method": {"name": "r²SCAN without spin–orbit coupling or phonons, as the bare bands' conductivity masses, averaged over each edge's carriers at 300 K", "program": "The DFT code and BoltzTraP2 26.3.1"}, "notes": ["A carrier's mass is the harmonic mean over directions.", "The distance to the next band is the least at one k-point, among the states within 0.1 eV of the edge.", "A density-of-states mass is that of one band with both spins which would hold as many carriers.", "Spin–orbit coupling on its heavy atoms can change the masses markedly.", "The moments are held in their order, which a real crystal may have lost at 300 K. Another order, even of nearly the same energy, can halve or double a heavy mass.", "Values are capped at 50 mₑ. A heavier mass is only rough, and the interpolation's noise can make it far too light.", "Coordinates of k are in the reciprocal axes of the conventional cell.", "The remaining notes are on the crystal's structure and ground state.", "r²SCAN puts Eu's filled 4f levels too high, which narrows the gap of a compound of divalent Eu or closes it, and its volume can be 5% too small. It also binds trivalent Eu too weakly, by about 0.6 eV for each Eu atom beyond its usual error, in our test against measurement.", "Beside the open 4f shell of trivalent Ce, Eu or Yb, the gap in r²SCAN usually opens at the 4f levels, and was 4 to 8 times too narrow in our tests on five oxides.", "r²SCAN can choose the wrong magnetic order, or give one to a crystal that really has none."], "caution": "Some of these results are doubtful; see the notes after them.", "structure": {"cell": {"a": 7.163, "b": 5.852, "c": 18.203, "beta": 92.39}, "sites": [["K", "2e", 0.0239, 0.25, 0.25], ["K", "2e", 0.2908, 0.25, 0.683], ["K", "2e", 0.299, 0.25, 0.494], ["K", "2e", 0.6293, 0.25, 0.8037], ["K", "2e", 0.768, 0.25, 0.0103], ["Eu", "2e", 0.0963, 0.25, 0.869], ["Eu", "2e", 0.8278, 0.25, 0.6091], ["Si", "2e", 0.2152, 0.25, 0.0772], ["Si", "2e", 0.4647, 0.25, 0.3257], ["Si", "2e", 0.5817, 0.25, 0.1693], ["Si", "2e", 0.8336, 0.25, 0.416], ["O", "2e", 0.1844, 0.25, 0.9883], ["O", "2e", 0.4299, 0.25, 0.2351], ["O", "2e", 0.4472, 0.25, 0.0933], ["O", "2e", 0.6922, 0.25, 0.3399], ["O", "2e", 0.7128, 0.25, 0.4894], ["O", "4f", 0.0461, 0.5187, 0.5921], ["O", "4f", 0.1295, 0.0202, 0.1126], ["O", "4f", 0.2959, 0.5198, 0.8265], ["O", "4f", 0.3791, 0.0173, 0.3557], ["F", "2e", 0.9572, 0.25, 0.7411]], "relaxed_in": "r²SCAN", "starting_structure": "a measured one from the Crystallography Open Database"}, "values": {"electron_mass_mₑ": 43, "electron_masses_by_direction_mₑ": {"along b": 15, "along a": "over 50", "normal to the ab plane": "over 50"}, "electron_density_of_states_mass_mₑ": 8.7, "effective_density_of_conduction_states_at_300_K_per_cm3": 6.5e+20, "conduction_bottom_at": "zone-boundary point k = (0.5, 0, 0)", "distance_to_the_next_conduction_band_of_its_spin_eV": 0.0, "distance_to_the_conduction_bottom_of_the_other_spin_eV": 3.78, "hole_mass_mₑ": 35, "hole_masses_by_direction_mₑ": {"along b": 19, "along a": 32, "normal to the ab plane": "over 50"}, "hole_density_of_states_mass_mₑ": 8.2, "effective_density_of_valence_states_at_300_K_per_cm3": 5.9e+20, "valence_top_at": "Γ", "distance_to_the_next_valence_band_of_its_spin_eV": 0.0, "distance_to_the_valence_top_of_the_other_spin_eV": 0.37}, "ground_state": {"method": "r²SCAN", "program": "dft", "energy_above_hull_meV_per_atom": 0, "magnetic_order": "ferromagnetic", "kind_of_order_is_decided_in_this_method": false}, "notes_on_the_results": {"notes": ["The conduction band comes within 0.02 eV of its bottom at Γ too.", "Electrons, whose edge lies at the zone-boundary point k = (0.5, 0, 0): 14.6 mₑ along b, 1400 along a and over 97000 normal to the ab plane, with a harmonic mean of 43.4. Their band comes within 0.02 eV of that edge at Γ, where the gap counts as direct. Their density-of-states mass, that of one band with both spins which would hold as many carriers as all their valleys do, is 8.73 mₑ. At the edge's own wavevector, the next band of its spin lies 0.05 eV higher. Among the states within 0.1 eV of the edge, that vertical distance falls to zero. The other spin's edge lies about 3.78 eV higher.", "Holes, whose edge lies at Γ: 18.6 mₑ along b, 32.3 along a and over 6900 normal to the ab plane, with a harmonic mean of 35.3. Their density-of-states mass, that of one band with both spins which would hold as many carriers as all their valleys do, is 8.19 mₑ. At the edge's own wavevector, the next band of its spin lies 0.01 eV lower. Among the states within 0.1 eV of the edge, that vertical distance falls to zero. The other spin's edge lies about 0.37 eV lower.", "HSE06 puts the conduction bottom near k = (0.33, 0, 0), so the electrons' masses may differ from these.", "HSE06 puts the valence top near k = (0.33, 0, 0), so the holes' masses may differ from these.", "The gap of these bands, 0.54 eV, is well under HSE06's, 3.35, so their edges may be other states than the real ones, or have other shapes.", "The interpolation failed our checks on a uniform k-mesh of 72 points, so these masses are from one of 196, with any finer points near the band edges.", "The remaining notes are on the crystal's structure and ground state.", "Its Eu has a moment of about 6 μB, which marks it as trivalent, or nearly so. The real trivalent ion has no moment in its ground state, since its orbital moment, which is left out here, cancels its spin. r²SCAN also puts its one empty majority-spin 4f level at or just above the Fermi level, which closes any real gap or makes it far too narrow.", "The magnetic order is undecided, since the lowest states are too close to rank with confidence."], "on_the_method": {"known_error": "We have no test on magnets or on bands as narrow as its electrons' and holes', whose masses depend strongly on the functional, and whose real carriers often hop as small polarons."}}, "run_times": {"this_property": ["r²SCAN single point with band energies, 16 runs (50 atoms, 60 k-points, spin-polarised): from 47 s (bands at 2 k-points) to 5.5 min (bands at 160 k-points) on 16 vCPUs (AMD EPYC), summing to 47 min.", "BoltzTraP2, band interpolation and Boltzmann transport, 2 runs (50 atoms, 19 bands): 4 s (83 irreducible k-points) and 6 s (354 irreducible k-points) on 4 vCPUs (AMD EPYC).", "Together these used 13 vCPU-hours."]}}